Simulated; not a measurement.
{"formula": "Sc2TiIr5B2", "space_group": "P4/mbm", "property": "optical response and colour of a metal", "method": {"name": "r²SCAN", "program": "dft", "known_error": "In our tests on 21 metals, its reflectance near 633 nm missed the measured one by 4 percentage points in the median, but by 19 to 28 in copper, TiN and AuAl₂, and in an earlier test by 38 in VN."}, "notes": ["The spectrum is that of independent particles, without local fields or spin–orbit coupling. The free electrons' damping isn't calculated, but taken as 0.1 eV. The transitions between bands are smeared by 0.1 eV, and their lifetimes, which would smooth peaks and dips, are left out.", "A reflectance is a flat surface's at normal incidence, and the colour is that of its mirror reflection in daylight. They and ε are means over polarisations. The film is free-standing and has that mean ε, and the sunlight is AM1.5G. The sphere is far smaller than the wavelength, and a value for a range is a mean over photon energy. The dip is the lowest clear local minimum from 390 to 750 nm, and its place is only rough.", "The lowest plasmon is taken as the first energy at which ε₁ rises through zero with an ε₂ under 2, or under 5 if that zero is sharp. The strongest peak of energy loss can lie far higher. Over 8 eV ε₁ often grazes zero, so the plasmon can be many eV wide, and another zero could have counted. Its energy hasn't been tested against measurement."], "caution": "Some of these results are doubtful; see the notes after them.", "values": {"unscreened_plasma_energy_of_free_electrons_eV": 3.46, "least_unscreened_plasma_energy_over_polarisations_eV": 0.86, "polarisation_of_plasmon_and_onset": "along c", "lowest_plasmon_eV": 21.55, "interband_onset_eV": null, "reflectance_percent": {"450 nm": 51, "550 nm": 50, "633 nm": 51, "650 nm": 50}, "permittivity_at_633_nm": {"ε1": 15, "ε2": 22}, "dip_in_reflectance": {"wavelength_nm": 560, "reflectance_percent": 49}, "interband_ε2": {"0.5 eV": 20, "0.75 eV": 14, "1 eV": 14, "1.25 eV": 19, "1.5 eV": 18, "2 eV": 22, "3 eV": 22, "5 eV": 14}, "colour_CIELAB": {"L*": 76, "a*": 0, "b*": 0, "C*": 0}, "sunlight_absorbed_by_an_opaque_piece_percent": 47, "daylight_through_a_10_nm_film_percent": 19, "width_of_hyperbolic_range_eV": 0.56, "absorption_of_a_small_sphere_in_water_um2_per_um3": {"400 to 700 nm": 8.8, "700 to 1350 nm": 3.5}, "mean_interband_ε2_from_800_to_2500_nm": 17}, "structure": {"cell": {"a": 9.325, "c": 3.13}, "sites": [["Sc", "4g", 0.1757, 0.6757, 0], ["Ti", "2a", 0, 0, 0], ["Ir", "2c", 0, 0.5, 0.5], ["Ir", "8j", 0.071, 0.2172, 0.5], ["B", "4g", 0.3786, 0.8786, 0]], "relaxed_in": "r²SCAN", "starting_structure": "a calculated one from the Materials Project"}, "ground_state": {"method": "r²SCAN", "program": "dft", "energy_above_hull_meV_per_atom": 0, "magnetic_order": "none"}, "notes_on_the_results": {"notes": ["The free electrons' plasma energy is 3.46 eV (0.9 across c and 5.9 along c). The plasmon is given for light polarised along c, where the crystal conducts best. That polarisation's ε₁ first rises through zero at 1.13 eV, but with an ε₂ of 24 that is too damped to count as a plasmon. The lowest zero that is sharp, or has little loss, is the plasmon at 21.55 eV.", "Up to 8 eV, the mean ε₂ of the transitions between bands has a local peak of 24 at 2.4 eV. For light polarised along c, the ε₂ of the transitions between bands is already over 1 at 0.3 eV, the lowest energy that is looked at, so no onset is given. A clear window, in which it stays under 1 just above the plasmon, is looked for only where the plasmon lies under 5 eV.", "At 633 nm, depending on the polarisation, it reflects 52% across c and 49% along c, a contrast of 3 points.", "The absorption of a small sphere of it in water has no strong, clear peak between 0.5 and 5 eV, but rises to 39 μm² per μm³ by 5 eV. The sphere's plasmon needs ε₁ near −3.5 and a small ε₂.", "From 0.31 eV to 0.87 eV the crystal is hyperbolic: ε₁ is negative for one polarisation and positive for another, and in both larger in size than ε₂. The loss matters least at 0.43 eV, where ε is 29 + 15i across c and −143 + 66i along c. Its lower end is set by the positive ε₁, and just beyond it ε is 21 + 21i across c. Its upper end is set by the negative ε₁, and just beyond it ε is −21 + 22i along c.", "Its free electrons move almost only along one direction. Such a metal often opens a gap by a Peierls distortion, which needs a larger cell or less symmetry than the relaxation allows."]}, "run_times": {"this_property": ["r²SCAN single point with independent-particle optics (20 atoms, 224 k-points, 112-point k-mesh for the optics, 296 bands, k·p interpolation between the k-points): 5.9 min on 4 vCPUs (Intel Xeon)."]}}